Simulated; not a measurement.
{"subject": "InAlP₂ with Mg on 3.12% of the Al sites (3.4×10²⁰ cm⁻³)", "series": ["Dopants on 3.12% of the Al sites of InAlP₂ (3.4×10²⁰ cm⁻³)", "Mg on Al in InAlP₂"], "host": {"name": "InAlP₂", "space_group": "P-4m2", "conventional_vectors_ang": {"a": [0.0, -4.016, 0.0], "b": [4.016, 0.0, 0.0], "c": [0.0, 0.0, 5.694]}, "about": "Its lattice was relaxed beforehand in our DFT code, with r²SCAN. It's an ordered model of an alloy whose real crystals are usually disordered.", "conduction_edge_at": "M", "valence_edge_at": "Γ"}, "cell": {"about": "One neutral dopant in a periodic cell with the undoped lattice, so the dopants form an ordered array, all of them substitutional, with no pairs, clusters or compensating defects. It doesn't show whether so much can be dissolved, or how much of it would be active in a real sample. In particular, one neutral dopant can't form a negative DX centre by taking another's electron.", "formula": "In32Al31P64Mg", "nearest_dopants_apart_ang": 16.1, "vectors_ang": [[16.066, 0.0, 0.0], [0.0, 16.066, 0.0], [8.033, 8.033, 11.388]]}, "structure": {"method": "r²SCAN in VASP 6.6.1 (our patched build), on a k-mesh of 3×3×3, through Γ, with our own optimiser. PBEsol first relaxed 6 starts with no symmetry in a cell of 64 atoms: the dopant on its site, with its neighbours moved out or in, with a bond broken in either of two ways, and shaken. r²SCAN then relaxed the lowest few there, each with the symmetry that it nearly had, and the best once more with no symmetry and a bond stretched. The lowest, and up to three others that might be lower at this concentration, were then relaxed in this cell. A form with less symmetry is taken only if it's lower by about 0.03 eV. In r²SCAN, a dopant whose valence differs from the replaced atom's began with a moment, and unless one is given lost it, or was lower without it. A hybrid's own relaxation, which wasn't run, might trap a carrier that this leaves free.", "site": "Al site, beside 4 P", "point_group": "-42m", "keeps_the_site's_symmetry": true, "dopant's_move_ang": 0.0, "bonds_ang": ["P 2.503", "P 2.503", "P 2.503", "P 2.503"], "the_replaced_atom's_bonds_ang": ["P 2.389", "P 2.389", "P 2.389", "P 2.389"], "atoms_near_the_dopant_ang": ["Mg 0.000 0.000 0.000", "P -2.113 0.000 -1.342", "P 0.000 -2.113 1.342", "P 0.000 2.113 1.342", "P 2.113 0.000 -1.342", "In -2.026 -1.998 -2.846", "In 1.998 2.027 2.846", "In -2.026 1.998 -2.846", "In 1.998 -2.027 2.846", "In 2.027 -1.998 -2.846", "In 2.027 1.998 -2.846", "In -1.998 2.027 2.846", "In -1.998 -2.027 2.846", "Al 0.000 4.043 0.022", "Al 0.000 -4.043 0.022", "Al 4.043 0.000 -0.022", "Al -4.043 0.000 -0.022"]}, "lattice_strain": {"method": "r²SCAN in VASP 6.6.1 (our patched build): the doped cell's stress, less the undoped cell's and corrected for the plane waves' cutoff and the forces left on its atoms, over the host's stiffness. This is the strain that would free the cell, to first order, averaged over the dopant's orientations. It includes the free carriers' own effect. The bands below are at the undoped lattice, and the gap's further change is the undoped host's under this strain, in r²SCAN.", "known_error": "Against measured lattices, for 17 dopants in Si, Ge, diamond, GaAs, GaSb and two oxides, the median error in the strain over the dopants' density was 0.25 Å³, or 9%, with every sign right, which passed our check. In those oxides, Nb's in SrTiO₃ was 1% too large, and Sn's in In₂O₃ 37% too small. It has no layered host.", "mean_linear_strain_percent": 0.092, "by_axis_percent": {"across c": 0.066, "along c": 0.143}, "linear_strain_over_the_dopants'_density_ang3": 2.7, "gap's_further_change_eV": 0.002}, "bands": {"method": "Each method is a self-consistent run in VASP 6.6.1 (our patched build) on the structure above, with a Gaussian smearing of 0.08 eV and no spin–orbit coupling. Our own script unfolds its orbitals by projecting them on the host's Bloch states. A doped cell's band edge is where most of the weight of the host's edge state has gone, so the dopant's own states may lie in the gap beyond it. Where the dopant splits degenerate states, an edge or valley is the mean of those that fold onto one k-point of the cell. Changes are from the same cell with no dopant, and an edge's own shift is against the mean potential at the cores of the host's atoms beyond the dopant's neighbours. A share on an atom is that of the weight within all the atoms' spheres. Carriers count as free where over half of their orbital (or 35%, if that gives a whole number of them) lies on the host's few states nearest the edge, or nearly all on its nearest dozen, and the edge itself holds some. Two filled orbitals that share one such state evenly count as one. The plane waves reach 330 eV, with the PAW files Al_GW, In_d_GW, Mg_GW and P_GW. The undoped host's Fermi surface for that many carriers comes from fine k-meshes of its primitive cell, in the same method, at 0 K, and gives the rigid bands' values. The unfolded band's shift and slope at 4 pairs of k-points then give the values with the dopant, and those with the same carriers in a uniform background in its place. Those points lie away from the array's Bragg planes, on HSE06's surface for the nearest of 0.5, 1, 2 or 3 carriers in the cell. An ordered array also slows an orbital just by mixing in the host's states that it folds nearby, as a random alloy wouldn't. So the slope is divided by that which the same mixture of up to 14 of the nearest would have in the rigid bands. The Fermi level and the edges keep the array's repulsion between those states, except among nearly level ones, whose mean is taken. The optical mass is ne²/ε₀ωp², with ωp unscreened, so a measured plasma edge lies lower by about √ε∞. It has no enhancement by phonons. None of these functionals has the carriers' dynamical screening, which narrows a real doped crystal's gap, and only the hybrid has part of their exchange. The array folds host states near the valence edge onto each other, and the dopant's self-consistent potential mixes them. The scattering potential is the root-mean-square matrix element between those that first become nearly level, about 0.17 eV from the edge and 0.48 Å⁻¹ apart, times the cell's volume. Where a second band is nearly level at the same wavevector, the mean includes the element with it too, which may be zero by symmetry. In the Born approximation the rate of scattering between them goes as its square. It isn't a mobility, and says nothing of scattering between other states. It's left out where the dopant mixes them strongly with further levels.", "known_error": "The masses missed our check against measured plasma energies: for 10 pairs of host and dopant, HSE06's median error was 32%, and the meta-GGAs' 19 to 34%. In HSE06, Mo in In₂O₃ got no mass, and counts as a miss. P in Ge was within 1%, Sn in In₂O₃ about 10% too light, C in GaAs 45% too heavy, and Nb in SrTiO₃ 65% too light. Two labs' masses for Al in ZnO themselves differ by a factor of 1.8. The rise of the absorption edge, or of the Fermi level over the valence edge, missed our check: for 10 donors in oxides and GaN, HSE06's was always above the measured one, by a median of 0.24 eV, or 82%, and the meta-GGAs' by 0.23 to 0.29 eV. It had the right order in 39 of the 41 pairs of one lab's samples that differ by over 0.05 eV. The gap's narrowing by carriers missed our check: for Si in β-Ga₂O₃ and Zn in GaAs, HSE06 gave only about 12% of that inferred from measurements, and the meta-GGAs about 5%. In our tests on F in ZnO and Al in Si, a cutoff of 620 eV with finer grids moved the meta-GGAs' change of gap, Fermi level and mass by at most 1%. For Al in 54 atoms of Si, a finer k-mesh moved HSE06's by 3%, 1% and under 1%. The array's shape matters. For 147 dopants in two shapes of cell, scaled to one concentration, r²SCAN's change of gap differed by a median of 0.012 eV (28% of it), and for one in ten by over 0.04 eV, or more than its own size. Between two shapes of cell, for 120 donors and acceptors in r²SCAN, the dopant's effect on the Fermi level differed by a median of 0.006 eV (2% of its depth), and for one in ten by over 0.04 eV (9%). Its effect on the mass differed by under 4% of the mass for nine in ten.", "r²SCAN, a meta-GGA": {"k_mesh": "3×3×3, through Γ", "spin": "It was run without spin.", "outcome": "Each dopant gives 1 free hole to the host's valence band, or 3.4×10²⁰ cm⁻³.", "undoped_gap_eV": 1.919, "gap_change_eV": -0.011, "conduction_edge": {"shift_eV": 0.023, "weight_kept_percent": 99, "on_the_dopant_percent": 0.1}, "valence_edge": {"shift_eV": 0.035, "weight_kept_percent": 96, "on_the_dopant_percent": 0.2}, "next_valleys": [{"band": "conduction", "at": "0.21 of the way from Γ to Z", "from_the_edge_when_undoped_eV": 0.133, "change_eV": -0.001}, {"band": "conduction", "at": "R", "from_the_edge_when_undoped_eV": 0.264, "change_eV": -0.009}], "free_holes": {"with_the_dopant": {"fermi_level_below_the_valence_edge_eV": 0.143, "fermi_level_below_the_conduction_edge_eV": 2.051, "optical_mass_in_electron_masses": 0.604, "unscreened_plasma_energy_eV": 0.881}, "undoped_in_a_uniform_background": {"gap_change_eV": 0.014, "fermi_level_below_the_valence_edge_eV": 0.151, "optical_mass_in_electron_masses": 0.585, "unscreened_plasma_energy_eV": 0.896}, "undoped_with_rigid_bands": {"fermi_level_below_the_valence_edge_eV": 0.151, "optical_mass_in_electron_masses": 0.583, "optical_mass_by_axis": {"across c": 0.535, "along c": 0.712}, "unscreened_plasma_energy_eV": 0.897, "states_at_the_fermi_level_per_eV_cm3": 4.2e+21}, "rigid_bands'_change_with_spin_orbit_coupling": {"fermi_level's_depth_eV": 0.024, "optical_mass_percent": 3}}, "band_at_the_fermi_surface": {"slope_over_the_undoped_band's": 0.97, "at_each_pair_of_k_points": [0.91, 0.98, 0.97, 0.97], "with_only_the_seven_nearest_put_down_to_the_array": 0.97, "with_the_array's_own_slowing": 0.9, "weight_kept_percent": 90, "on_the_dopant_percent": 0.3, "on_the_replaced_atom_when_undoped_percent": 0.2}, "scattering_potential_for_holes_eV_ang3": 100.0}, "TASK, a meta-GGA made for band gaps": {"k_mesh": "3×3×3, through Γ", "spin": "It was run without spin.", "outcome": "Each dopant gives 1 free hole to the host's valence band, or 3.4×10²⁰ cm⁻³.", "undoped_gap_eV": 2.309, "gap_change_eV": -0.016, "conduction_edge": {"shift_eV": 0.021, "weight_kept_percent": 99, "on_the_dopant_percent": 0.0}, "valence_edge": {"shift_eV": 0.037, "weight_kept_percent": 96, "on_the_dopant_percent": 0.2}, "next_valleys": [{"band": "conduction", "at": "0.21 of the way from Γ to Z", "from_the_edge_when_undoped_eV": 0.373, "change_eV": 0.002}, {"band": "conduction", "at": "R", "from_the_edge_when_undoped_eV": 0.367, "change_eV": -0.006}], "free_holes": {"with_the_dopant": {"fermi_level_below_the_valence_edge_eV": 0.146, "fermi_level_below_the_conduction_edge_eV": 2.439, "optical_mass_in_electron_masses": 0.596, "unscreened_plasma_energy_eV": 0.887}, "undoped_in_a_uniform_background": {"gap_change_eV": 0.01, "fermi_level_below_the_valence_edge_eV": 0.155, "optical_mass_in_electron_masses": 0.576, "unscreened_plasma_energy_eV": 0.902}, "undoped_with_rigid_bands": {"fermi_level_below_the_valence_edge_eV": 0.155, "optical_mass_in_electron_masses": 0.575, "optical_mass_by_axis": {"across c": 0.534, "along c": 0.677}, "unscreened_plasma_energy_eV": 0.903, "states_at_the_fermi_level_per_eV_cm3": 4.1e+21}}, "band_at_the_fermi_surface": {"slope_over_the_undoped_band's": 0.96, "at_each_pair_of_k_points": [0.91, 0.98, 0.97, 0.97], "with_only_the_seven_nearest_put_down_to_the_array": 0.97, "with_the_array's_own_slowing": 0.9, "weight_kept_percent": 90, "on_the_dopant_percent": 0.3, "on_the_replaced_atom_when_undoped_percent": 0.2}, "scattering_potential_for_holes_eV_ang3": 110.0, "notes": ["This method puts another state lowest at the conduction edge's k-point than the others do, so its edge and its change of gap are that state's."]}, "LAK, a meta-GGA made for gaps and bonding": {"k_mesh": "3×3×3, through Γ", "spin": "It was run without spin.", "outcome": "Each dopant gives 1 free hole to the host's valence band, or 3.4×10²⁰ cm⁻³.", "undoped_gap_eV": 2.322, "gap_change_eV": -0.014, "conduction_edge": {"shift_eV": 0.024, "weight_kept_percent": 99, "on_the_dopant_percent": 0.1}, "valence_edge": {"shift_eV": 0.038, "weight_kept_percent": 96, "on_the_dopant_percent": 0.2}, "next_valleys": [{"band": "conduction", "at": "0.21 of the way from Γ to Z", "from_the_edge_when_undoped_eV": 0.137, "change_eV": -0.001}, {"band": "conduction", "at": "R", "from_the_edge_when_undoped_eV": 0.323, "change_eV": -0.011}], "free_holes": {"with_the_dopant": {"fermi_level_below_the_valence_edge_eV": 0.133, "fermi_level_below_the_conduction_edge_eV": 2.441, "optical_mass_in_electron_masses": 0.653, "unscreened_plasma_energy_eV": 0.848}, "undoped_in_a_uniform_background": {"gap_change_eV": 0.012, "fermi_level_below_the_valence_edge_eV": 0.141, "optical_mass_in_electron_masses": 0.632, "unscreened_plasma_energy_eV": 0.862}, "undoped_with_rigid_bands": {"fermi_level_below_the_valence_edge_eV": 0.142, "optical_mass_in_electron_masses": 0.63, "optical_mass_by_axis": {"across c": 0.585, "along c": 0.746}, "unscreened_plasma_energy_eV": 0.863, "states_at_the_fermi_level_per_eV_cm3": 4.5e+21}}, "band_at_the_fermi_surface": {"slope_over_the_undoped_band's": 0.97, "at_each_pair_of_k_points": [0.91, 0.98, 0.97, 0.97], "with_only_the_seven_nearest_put_down_to_the_array": 0.97, "with_the_array's_own_slowing": 0.89, "weight_kept_percent": 89, "on_the_dopant_percent": 0.4, "on_the_replaced_atom_when_undoped_percent": 0.2}, "scattering_potential_for_holes_eV_ang3": 100.0}, "no_result": {"HSE06": "It wasn't run in this cell."}, "agreement": "The methods agree on the number of free carriers. At the undoped lattice the gap narrows in r²SCAN, TASK and LAK. Against the rigid bands', the optical mass changes by no more than 8% in r²SCAN, TASK and LAK."}, "run_times": ["PBEsol relaxation of a doped cell in VASP, 6 runs (64 atoms): 224 to 540 s each on 8 vCPUs (AMD EPYC, Intel Xeon).", "r²SCAN relaxation of a doped cell in VASP, 3 runs (64 to 128 atoms): 710 to 3,494 s each on 32 vCPUs (AMD EPYC, Intel Xeon).", "r²SCAN bands of the doped cell in VASP (128 atoms): 3,353 s on 32 vCPUs (AMD EPYC).", "r²SCAN bands of the undoped cell in VASP (128 atoms): 3,022 s on 32 vCPUs (AMD EPYC).", "r²SCAN bands of the undoped cell with carriers in a uniform background in VASP (128 atoms): 2,655 s on 32 vCPUs (AMD EPYC).", "TASK bands of the doped cell in VASP (128 atoms): 2,821 s on 32 vCPUs (AMD EPYC).", "TASK bands of the undoped cell in VASP (128 atoms): 3,083 s on 32 vCPUs (Intel Xeon).", "TASK bands of the undoped cell with carriers in a uniform background in VASP (128 atoms): 1,816 s on 32 vCPUs (AMD EPYC).", "LAK bands of the doped cell in VASP (128 atoms): 3,022 s on 32 vCPUs (Intel Xeon).", "LAK bands of the undoped cell in VASP (128 atoms): 2,496 s on 32 vCPUs (AMD EPYC).", "LAK bands of the undoped cell with carriers in a uniform background in VASP (128 atoms): 2,247 s on 32 vCPUs (Intel Xeon).", "r²SCAN stress of the doped cell in VASP (128 atoms): 2,974 s on 32 vCPUs (AMD EPYC).", "r²SCAN stress of the undoped cell in VASP (128 atoms): 1,958 s on 32 vCPUs (AMD EPYC)."]}